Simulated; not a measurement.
{"material": "amorphous Al₀.₉Si₀.₁N₁.₀₃ on InAlAs₂", "family": "amorphous insulators on silicon, germanium and other cubic channels", "design": {"channel": "InAlAs2", "host": "Al", "guest": "Si", "share": 0.1, "nitrogen": 1}, "what": "one periodic stack of amorphous Al₀.₉Si₀.₁N₁.₀₃ and InAlAs₂(001), with two interfaces", "formula": "Al110In24As40N106Si9", "method": "A stack is periodic, with two abrupt interfaces on InAlAs₂(001), and has no native oxide, interlayer, hydrogen or fixed charge. Both of the channel's faces end in Al and In. The insulator has just enough extra anions to take the electrons of the faces' cut bonds. The channel is an unstrained, ordered cell of eight atoms, and not a random alloy. The insulator was melted and quenched between the faces by the learned potential PET-MAD, with every mass set to 25 u, under restraints that keep the channel whole, its back bonds free of anions, the anions apart and the film unpolarised. Then r²SCAN relaxed it for up to about eight steps at one k-point, with the channel's inner planes held, and lined up the two sides by the potentials at their atoms. The insulator's edges are medians over 6 cells of the glass alone, which PET-MAD quenched and r²SCAN relaxed. They are from PBE0 with 1/ε∞ of exact exchange, in one snapshot of PET-MAD's zero-point and 300 K vibrations. The channel's edges are HSE06's at r²SCAN's lattice, with the valence edge raised as spin–orbit coupling raises r²SCAN's. The code is our DFT code, but for the channel's lattice and spin–orbit shift and the glass's ε∞, which are VASP's.", "check_against_measurements": {"summary": "This method failed its check, against internal photoemission from one group on 12 channels and photoemission from seven groups on silicon. Between channels, a change in the insulator's conduction edge over the channel's valence edge was 0.68 eV off (root mean square), where 0.5 was allowed and predicting no change gives 0.70. A change of insulator was 0.69 eV off for electrons, against 0.64, and 0.87 for holes, against 0.92. Without silica, both were about twice as far off as predicting no change. Against internal photoemission, the conduction edges of insulators other than silica lay 0.5 eV too low on silicon, on average, and 0.5 eV too high on germanium. Barriers for holes were 0.7 eV too high on average, and Al₂O₃'s and HfO₂'s on silicon 0.9 to 2.3 eV too high. Nine of the alloy channels weren't compared, SiGe among them. The channel's gap, which the barrier for electrons subtracts, is unchecked, as are the density, the permittivity and the bonds.", "properties": {}}, "caveats": ["The potential feels no long-range field, and it sets where the ions near the interface end up, and so the interface's dipole. Melting eight pairs again in r²SCAN moved their mean barriers by up to 0.7 eV, and the standard errors leave that out.", "A stack has a gap if r²SCAN gives it over 0.3 eV at its one k-point. The others are averaged in, and the mean is unsound if they are the majority.", "By our own rule, a cell is partly crystallised if its cations' strongest Bragg peak is over half a perfect crystal's. Glassy ones have 0.15 to 0.4 of it, and some lie between.", "The hybrid's gaps of these glasses can miss those of real films by about 2 eV either way. Silica's is 9.9 eV against a measured 8.9 (Afanas'ev and Stesmans, 2000)."], "this_stack": {"electron_barrier_ev": 1.792, "hole_barrier_ev": 0.584, "r2scan_gap_at_one_k_point_ev": 0.911}, "mean_of_all_stacks": {"electron_barrier_ev": 0.918, "hole_barrier_ev": 1.457, "percent_with_a_gap": 90.0}, "partly_crystallised": false, "strongest_bragg_peak_of_the_cations": 0.146, "mean_atom_of_the_channel_faces": {"bonds_to_insulator_anions": 1.75, "bonds_to_insulator_cations": 0.562, "bonds_along_the_face": 0.0, "share_with_under_four_bonds": 0.25}, "largest_force_left_ev_angstrom": 0.093, "quench_ps": 13.8, "structure_from_learned_potential": {"lattice_angstrom": [[11.771, 0.0, 0.0], [0.0, 11.771, 0.0], [0.0, 0.0, 34.247]], "sites_fractional": [["Al", 0.049, 0.0469, 0.4319], ["In", 0.2764, 0.2555, 0.4445], ["Al", 0.0346, 0.5187, 0.4288], ["In", 0.2551, 0.7297, 0.4321], ["Al", 0.532, 0.0473, 0.4387], ["In", 0.7506, 0.241, 0.4314], ["Al", 0.4953, 0.5076, 0.4242], ["In", 0.7277, 0.7417, 0.4292], ["As", 0.1401, 0.379, 0.3878], ["As", 0.3973, 0.1398, 0.3919], ["As", 0.1362, 0.8861, 0.3887], ["As", 0.3922, 0.6339, 0.3824], ["As", 0.6242, 0.3816, 0.3893], ["As", 0.9006, 0.1365, 0.3886], ["As", 0.6181, 0.8956, 0.3896], ["As", 0.8908, 0.6363, 0.3902], ["Al", 0.0138, 0.2647, 0.3449], ["In", 0.264, 0.0108, 0.3449], ["Al", 0.0099, 0.7631, 0.3459], ["In", 0.254, 0.5025, 0.3414], ["Al", 0.5039, 0.2551, 0.3445], ["In", 0.7597, 0.0077, 0.3446], ["Al", 0.5108, 0.7652, 0.3433], ["In", 0.7598, 0.5103, 0.3442], ["As", 0.1142, 0.125, 0.3007], ["As", 0.3858, 0.375, 0.3007], ["As", 0.1142, 0.625, 0.3007], ["As", 0.3858, 0.875, 0.3007], ["As", 0.6142, 0.125, 0.3007], ["As", 0.8858, 0.375, 0.3007], ["As", 0.6142, 0.625, 0.3007], ["As", 0.8858, 0.875, 0.3007], ["Al", 0.0, 0.0, 0.2578], ["In", 0.25, 0.25, 0.2578], ["Al", 0.0, 0.5, 0.2578], ["In", 0.25, 0.75, 0.2578], ["Al", 0.5, 0.0, 0.2578], ["In", 0.75, 0.25, 0.2578], ["Al", 0.5, 0.5, 0.2578], ["In", 0.75, 0.75, 0.2578], ["As", 0.1142, 0.375, 0.2148], ["As", 0.3858, 0.125, 0.2148], ["As", 0.1142, 0.875, 0.2148], ["As", 0.3858, 0.625, 0.2148], ["As", 0.6142, 0.375, 0.2148], ["As", 0.8858, 0.125, 0.2148], ["As", 0.6142, 0.875, 0.2148], ["As", 0.8858, 0.625, 0.2148], ["Al", 0.0, 0.25, 0.1719], ["In", 0.25, 0.0, 0.1719], ["Al", 0.0, 0.75, 0.1719], ["In", 0.25, 0.5, 0.1719], ["Al", 0.5, 0.25, 0.1719], ["In", 0.75, 0.0, 0.1719], ["Al", 0.5, 0.75, 0.1719], ["In", 0.75, 0.5, 0.1719], ["As", 0.1142, 0.125, 0.1289], ["As", 0.3858, 0.375, 0.1289], ["As", 0.1142, 0.625, 0.1289], ["As", 0.3858, 0.875, 0.1289], ["As", 0.6142, 0.125, 0.1289], ["As", 0.8858, 0.375, 0.1289], ["As", 0.6142, 0.625, 0.1289], ["As", 0.8858, 0.875, 0.1289], ["Al", 0.9866, 0.0126, 0.0883], ["In", 0.2442, 0.2549, 0.087], ["Al", 0.0048, 0.4966, 0.0849], ["In", 0.2577, 0.7423, 0.0866], ["Al", 0.4968, 0.9984, 0.0844], ["In", 0.742, 0.2541, 0.0831], ["Al", 0.5097, 0.4923, 0.0848], ["In", 0.7556, 0.7403, 0.0832], ["As", 0.0936, 0.3521, 0.0394], ["As", 0.3841, 0.1342, 0.0447], ["As", 0.1133, 0.8869, 0.0543], ["As", 0.3771, 0.5976, 0.044], ["As", 0.6199, 0.3772, 0.0337], ["As", 0.868, 0.1199, 0.0385], ["As", 0.5998, 0.8483, 0.0343], ["As", 0.9081, 0.6252, 0.0392], ["Al", 0.9737, 0.2373, 0.9856], ["In", 0.2118, 0.0342, 0.0109], ["Al", 0.0152, 0.7873, 0.003], ["In", 0.2511, 0.4471, 0.0001], ["Al", 0.479, 0.2456, 0.9917], ["In", 0.773, 0.9444, 0.0019], ["Al", 0.5037, 0.6832, 0.9963], ["In", 0.7972, 0.4772, 0.9948], ["Al", 0.4407, 0.0004, 0.948], ["Al", 0.0471, 0.6999, 0.8708], ["N", 0.8125, 0.7842, 0.8107], ["Al", 0.272, 0.531, 0.5842], ["Al", 0.03, 0.4067, 0.5686], ["Al", 0.4244, 0.7358, 0.9116], ["Al", 0.3986, 0.101, 0.5168], ["Al", 0.2939, 0.2321, 0.7025], ["N", 0.9131, 0.0142, 0.8499], ["N", 0.838, 0.6507, 0.7454], ["N", 0.3786, 0.4334, 0.8922], ["N", 0.7512, 0.9503, 0.524], ["N", 0.7463, 0.1698, 0.9044], ["N", 0.5724, 0.7096, 0.6169], ["N", 0.7254, 0.1053, 0.602], ["N", 0.6615, 0.6395, 0.8694], ["N", 0.9969, 0.4284, 0.7802], ["N", 0.5511, 0.4726, 0.8304], ["N", 0.4825, 0.8773, 0.9213], ["Al", 0.9207, 0.86, 0.8391], ["N", 0.2743, 0.0101, 0.5204], ["Al", 0.8347, 0.2251, 0.6127], ["N", 0.948, 0.4929, 0.6611], ["N", 0.1193, 0.1571, 0.4649], ["Al", 0.2087, 0.1198, 0.783], ["N", 0.7894, 0.5058, 0.8069], ["N", 0.2029, 0.2568, 0.7485], ["N", 0.9641, 0.6611, 0.606], ["Al", 0.9237, 0.4959, 0.921], ["N", 0.4217, 0.6644, 0.8633], ["Si", 0.2981, 0.1241, 0.6158], ["Al", 0.8936, 0.7184, 0.9331], ["Al", 0.7173, 0.2262, 0.7835], ["N", 0.5979, 0.9595, 0.6718], ["N", 0.2421, 0.5885, 0.5343], ["N", 0.3522, 0.6151, 0.6244], ["Al", 0.8871, 0.7992, 0.7625], ["N", 0.6335, 0.1526, 0.4673], ["N", 0.5356, 0.1267, 0.5445], ["N", 0.7995, 0.3925, 0.7219], ["Al", 0.1275, 0.5398, 0.5021], ["N", 0.0491, 0.8051, 0.7501], ["Al", 0.0648, 0.1772, 0.6649], ["N", 0.7526, 0.49, 0.5076], ["Al", 0.4451, 0.7059, 0.5882], ["Al", 0.1221, 0.5065, 0.8027], ["N", 0.0014, 0.2853, 0.6976], ["Si", 0.3148, 0.5393, 0.7449], ["Al", 0.0717, 0.9974, 0.8559], ["Al", 0.7379, 0.6534, 0.7908], ["Si", 0.5064, 0.6805, 0.4944], ["N", 0.9067, 0.7735, 0.5068], ["Si", 0.5286, 0.4172, 0.7835], ["Al", 0.2818, 0.727, 0.8486], ["N", 0.9001, 0.7627, 0.8819], ["N", 0.522, 0.1284, 0.9583], ["N", 0.4795, 0.5331, 0.4764], ["N", 0.7777, 0.8758, 0.7278], ["Al", 0.2633, 0.4894, 0.8626], ["N", 0.1994, 0.385, 0.8287], ["Al", 0.5203, 0.3841, 0.8734], ["Al", 0.051, 0.7863, 0.4867], ["Al", 0.5542, 0.9258, 0.8772], ["Al", 0.858, 0.4964, 0.7576], ["Al", 0.0608, 0.3247, 0.7439], ["Al", 0.068, 0.5776, 0.6401], ["Al", 0.4734, 0.3328, 0.571], ["Al", 0.2367, 0.9164, 0.5634], ["Al", 0.6258, 0.036, 0.5103], ["N", 0.2248, 0.2207, 0.9015], ["Si", 0.8939, 0.3766, 0.6821], ["N", 0.9337, 0.0289, 0.7591], ["Al", 0.7228, 0.0005, 0.6459], ["Al", 0.1964, 0.2326, 0.8495], ["Al", 0.3897, 0.891, 0.5084], ["Al", 0.7496, 0.7719, 0.8629], ["N", 0.9964, 0.5311, 0.5341], ["Al", 0.1679, 0.8501, 0.7896], ["N", 0.5594, 0.2986, 0.6132], ["N", 0.5109, 0.6226, 0.9465], ["N", 0.0987, 0.1267, 0.8238], ["Al", 0.8928, 0.3844, 0.822], ["N", 0.3625, 0.4269, 0.5564], ["Al", 0.9975, 0.1826, 0.5649], ["Al", 0.0815, 0.3042, 0.4856], ["N", 0.8471, 0.9209, 0.6192], ["N", 0.4413, 0.1099, 0.6309], ["N", 0.3764, 0.7503, 0.484], ["Al", 0.109, 0.6801, 0.7246], ["N", 0.7043, 0.1194, 0.7445], ["Al", 0.7498, 0.7857, 0.5188], ["N", 0.5915, 0.502, 0.7505], ["N", 0.9654, 0.0458, 0.5416], ["Al", 0.7412, 0.214, 0.6954], ["N", 0.9008, 0.8551, 0.9693], ["Al", 0.8434, 0.7684, 0.6139], ["Al", 0.9399, 0.1137, 0.8067], ["Al", 0.3581, 0.2871, 0.9142], ["N", 0.894, 0.3553, 0.9559], ["Al", 0.4823, 0.2566, 0.6578], ["N", 0.0262, 0.6217, 0.923], ["Al", 0.3973, 0.5001, 0.9409], ["Si", 0.211, 0.8854, 0.9302], ["N", 0.4874, 0.9851, 0.8346], ["Al", 0.1203, 0.029, 0.504], ["Al", 0.7256, 0.4909, 0.8555], ["Al", 0.6051, 0.8775, 0.717], ["N", 0.7783, 0.722, 0.5663], ["N", 0.2649, 0.5664, 0.956], ["N", 0.4875, 0.2276, 0.88], ["N", 0.2252, 0.0002, 0.6076], ["N", 0.2858, 0.9978, 0.9528], ["Al", 0.175, 0.1072, 0.9305], ["N", 0.9786, 0.4052, 0.462], ["N", 0.3604, 0.3624, 0.668], ["Al", 0.6517, 0.5741, 0.9213], ["N", 0.8469, 0.2392, 0.8099], ["Si", 0.8113, 0.0216, 0.7303], ["Al", 0.3455, 0.9609, 0.7317], ["N", 0.3211, 0.1877, 0.8145], ["N", 0.1108, 0.9759, 0.9073], ["Al", 0.7538, 0.3973, 0.5528], ["Al", 0.8218, 0.0062, 0.5721], ["N", 0.5681, 0.6986, 0.7953], ["N", 0.0661, 0.0036, 0.6798], ["N", 0.386, 0.2449, 0.4971], ["N", 0.1635, 0.6078, 0.8471], ["Al", 0.264, 0.3038, 0.5379], ["N", 0.4901, 0.9867, 0.4858], ["N", 0.5958, 0.3579, 0.5355], ["Al", 0.6568, 0.6357, 0.5791], ["Al", 0.3434, 0.4886, 0.5079], ["N", 0.2176, 0.1926, 0.6556], ["Al", 0.6626, 0.4025, 0.6311], ["N", 0.8221, 0.0746, 0.6822], ["Al", 0.4245, 0.5119, 0.6644], ["N", 0.217, 0.4054, 0.4873], ["N", 0.309, 0.2389, 0.5856], ["N", 0.6105, 0.7198, 0.7044], ["N", 0.7319, 0.4974, 0.5955], ["Al", 0.8503, 0.5611, 0.6277], ["Al", 0.2458, 0.3335, 0.6281], ["N", 0.5897, 0.5092, 0.665], ["N", 0.3856, 0.6119, 0.7098], ["Al", 0.0164, 0.9545, 0.9513], ["N", 0.6401, 0.7309, 0.4822], ["N", 0.7966, 0.5919, 0.9428], ["Al", 0.5488, 0.2443, 0.5036], ["N", 0.4038, 0.1149, 0.7144], ["N", 0.7042, 0.9119, 0.8808], ["N", 0.3088, 0.805, 0.8045], ["Al", 0.5728, 0.1444, 0.5961], ["Al", 0.6446, 0.4234, 0.7099], ["Al", 0.9308, 0.6706, 0.5523], ["Al", 0.456, 0.8615, 0.7985], ["N", 0.2603, 0.7693, 0.9054], ["N", 0.3658, 0.8177, 0.56], ["N", 0.7868, 0.3137, 0.6527], ["N", 0.6517, 0.4164, 0.9036], ["N", 0.1493, 0.6748, 0.6739], ["Al", 0.531, 0.6444, 0.7423], ["N", 0.7737, 0.6802, 0.654], ["N", 0.1426, 0.8239, 0.5295], ["Al", 0.0586, 0.963, 0.7328], ["Al", 0.8957, 0.4798, 0.497], ["N", 0.533, 0.6302, 0.5423], ["Al", 0.5964, 0.1806, 0.915], ["N", 0.3239, 0.8871, 0.6799], ["Al", 0.9079, 0.9405, 0.5067], ["Si", 0.6251, 0.6583, 0.6582], ["N", 0.0249, 0.9412, 0.4699], ["N", 0.1812, 0.5703, 0.7562], ["N", 0.5632, 0.2698, 0.7841], ["N", 0.2028, 0.9836, 0.7575], ["N", 0.1473, 0.4542, 0.6084], ["Al", 0.7861, 0.0409, 0.8785], ["N", 0.5906, 0.2729, 0.697], ["N", 0.3818, 0.4376, 0.771], ["Al", 0.2917, 0.3237, 0.789], ["Al", 0.5442, 0.173, 0.7366], ["Al", 0.4524, 0.0, 0.6686], ["Al", 0.4541, 0.1371, 0.8349], ["N", 0.4814, 0.9019, 0.7484], ["N", 0.1058, 0.6444, 0.46], ["Al", 0.3012, 0.7113, 0.6699], ["Al", 0.5999, 0.4987, 0.5126], ["N", 0.8843, 0.3117, 0.5688], ["Si", 0.5384, 0.6228, 0.8378], ["N", 0.0625, 0.1066, 0.9705], ["Al", 0.1958, 0.9481, 0.6563], ["N", 0.1233, 0.818, 0.9643], ["N", 0.8728, 0.4202, 0.8758], ["Al", 0.9383, 0.0168, 0.6482], ["Al", 0.1669, 0.671, 0.9405], ["N", 0.9757, 0.1513, 0.62], ["N", 0.3908, 0.3507, 0.9659], ["Al", 0.2667, 0.7326, 0.5275], ["Al", 0.7922, 0.3195, 0.9096], ["N", 0.1003, 0.2828, 0.5407], ["Al", 0.7711, 0.7267, 0.7052], ["N", 0.0787, 0.8448, 0.8359]]}, "structure_after_r2scan": {"lattice_angstrom": [[11.771, 0.0, 0.0], [0.0, 11.771, 0.0], [0.0, 0.0, 34.247]], "sites_fractional": [["Al", 0.0362, 0.0354, 0.4315], ["In", 0.2623, 0.2434, 0.4446], ["Al", 0.022, 0.507, 0.4288], ["In", 0.2431, 0.7178, 0.4328], ["Al", 0.5231, 0.0397, 0.4384], ["In", 0.7457, 0.24, 0.4355], ["Al", 0.4864, 0.4998, 0.4236], ["In", 0.7257, 0.7356, 0.4312], ["As", 0.1332, 0.3715, 0.388], ["As", 0.3911, 0.1358, 0.3913], ["As", 0.1307, 0.8787, 0.3892], ["As", 0.3862, 0.63, 0.3825], ["As", 0.619, 0.375, 0.3899], ["As", 0.8919, 0.1341, 0.3893], ["As", 0.6145, 0.8899, 0.3905], ["As", 0.8855, 0.6309, 0.39], ["Al", 0.0076, 0.2595, 0.3452], ["In", 0.2595, 0.0053, 0.3455], ["Al", 0.0055, 0.7584, 0.346], ["In", 0.2491, 0.4966, 0.342], ["Al", 0.5003, 0.2515, 0.3447], ["In", 0.7555, 0.0043, 0.3455], ["Al", 0.5079, 0.7617, 0.344], ["In", 0.7547, 0.5054, 0.3447], ["As", 0.1142, 0.125, 0.3007], ["As", 0.3858, 0.375, 0.3007], ["As", 0.1142, 0.625, 0.3007], ["As", 0.3858, 0.875, 0.3007], ["As", 0.6142, 0.125, 0.3007], ["As", 0.8858, 0.375, 0.3007], ["As", 0.6142, 0.625, 0.3007], ["As", 0.8858, 0.875, 0.3007], ["Al", 0.0, 0.0, 0.2578], ["In", 0.25, 0.25, 0.2578], ["Al", 0.0, 0.5, 0.2578], ["In", 0.25, 0.75, 0.2578], ["Al", 0.5, 0.0, 0.2578], ["In", 0.75, 0.25, 0.2578], ["Al", 0.5, 0.5, 0.2578], ["In", 0.75, 0.75, 0.2578], ["As", 0.1142, 0.375, 0.2148], ["As", 0.3858, 0.125, 0.2148], ["As", 0.1142, 0.875, 0.2148], ["As", 0.3858, 0.625, 0.2148], ["As", 0.6142, 0.375, 0.2148], ["As", 0.8858, 0.125, 0.2148], ["As", 0.6142, 0.875, 0.2148], ["As", 0.8858, 0.625, 0.2148], ["Al", 0.0, 0.25, 0.1719], ["In", 0.25, 0.0, 0.1719], ["Al", 0.0, 0.75, 0.1719], ["In", 0.25, 0.5, 0.1719], ["Al", 0.5, 0.25, 0.1719], ["In", 0.75, 0.0, 0.1719], ["Al", 0.5, 0.75, 0.1719], ["In", 0.75, 0.5, 0.1719], ["As", 0.1142, 0.125, 0.1289], ["As", 0.3858, 0.375, 0.1289], ["As", 0.1142, 0.625, 0.1289], ["As", 0.3858, 0.875, 0.1289], ["As", 0.6142, 0.125, 0.1289], ["As", 0.8858, 0.375, 0.1289], ["As", 0.6142, 0.625, 0.1289], ["As", 0.8858, 0.875, 0.1289], ["Al", 0.9867, 0.0113, 0.0873], ["In", 0.2439, 0.2542, 0.0866], ["Al", 0.0044, 0.4957, 0.0844], ["In", 0.2568, 0.743, 0.0866], ["Al", 0.496, 0.997, 0.0838], ["In", 0.7417, 0.2533, 0.0825], ["Al", 0.5081, 0.4933, 0.0841], ["In", 0.7539, 0.7412, 0.0829], ["As", 0.087, 0.3456, 0.0396], ["As", 0.3796, 0.13, 0.0438], ["As", 0.1093, 0.8821, 0.0532], ["As", 0.3722, 0.5963, 0.0437], ["As", 0.6146, 0.3742, 0.0333], ["As", 0.8645, 0.116, 0.0378], ["As", 0.5936, 0.8436, 0.0338], ["As", 0.9046, 0.6231, 0.0388], ["Al", 0.9653, 0.2304, 0.9836], ["In", 0.2039, 0.0318, 0.0095], ["Al", 0.0089, 0.7832, 0.0018], ["In", 0.2442, 0.4426, 0.0004], ["Al", 0.4696, 0.2422, 0.9903], ["In", 0.7644, 0.9424, 0.9999], ["Al", 0.4955, 0.6791, 0.9944], ["In", 0.7919, 0.4725, 0.994], ["Al", 0.4317, 0.9968, 0.9473], ["Al", 0.0365, 0.6937, 0.8693], ["N", 0.8036, 0.7717, 0.8098], ["Al", 0.2567, 0.5175, 0.5839], ["Al", 0.0129, 0.3931, 0.5683], ["Al", 0.4173, 0.7316, 0.9104], ["Al", 0.3813, 0.0884, 0.5161], ["Al", 0.2757, 0.22, 0.7012], ["N", 0.9003, 0.0037, 0.8498], ["N", 0.8255, 0.6368, 0.7442], ["N", 0.3629, 0.43, 0.8911], ["N", 0.7357, 0.9375, 0.5234], ["N", 0.7343, 0.1613, 0.9037], ["N", 0.5565, 0.6947, 0.6164], ["N", 0.7083, 0.0899, 0.6011], ["N", 0.6543, 0.6281, 0.8682], ["N", 0.9808, 0.4147, 0.7783], ["N", 0.5384, 0.4621, 0.8298], ["N", 0.4736, 0.873, 0.9212], ["Al", 0.908, 0.8503, 0.8383], ["N", 0.2575, 0.9963, 0.5191], ["Al", 0.8164, 0.2096, 0.6118], ["N", 0.9316, 0.4763, 0.6592], ["N", 0.1045, 0.1461, 0.4641], ["Al", 0.1933, 0.1091, 0.782], ["N", 0.7765, 0.4921, 0.8057], ["N", 0.1858, 0.2453, 0.7471], ["N", 0.9476, 0.6463, 0.6048], ["Al", 0.9144, 0.4878, 0.9195], ["N", 0.4206, 0.6679, 0.8615], ["Si", 0.2822, 0.1099, 0.615], ["Al", 0.8845, 0.7108, 0.9323], ["Al", 0.6981, 0.2081, 0.7844], ["N", 0.5809, 0.9426, 0.6708], ["N", 0.2289, 0.5762, 0.534], ["N", 0.3359, 0.6015, 0.624], ["Al", 0.8735, 0.7863, 0.7612], ["N", 0.6213, 0.1428, 0.4676], ["N", 0.5179, 0.112, 0.5439], ["N", 0.7828, 0.3775, 0.7203], ["Al", 0.1132, 0.53, 0.5027], ["N", 0.0343, 0.794, 0.7492], ["Al", 0.0478, 0.1624, 0.6635], ["N", 0.7344, 0.4707, 0.5058], ["Al", 0.4291, 0.6933, 0.588], ["Al", 0.1048, 0.4944, 0.8014], ["N", 0.9838, 0.2698, 0.696], ["Si", 0.2984, 0.5276, 0.7448], ["Al", 0.0588, 0.987, 0.855], ["Al", 0.7296, 0.6413, 0.7906], ["Si", 0.4922, 0.6676, 0.4939], ["N", 0.8888, 0.7604, 0.5048], ["Si", 0.5093, 0.4012, 0.7842], ["Al", 0.2747, 0.7158, 0.8477], ["N", 0.8889, 0.7552, 0.8815], ["N", 0.5124, 0.1253, 0.9574], ["N", 0.4634, 0.5203, 0.4757], ["N", 0.7615, 0.8615, 0.7271], ["Al", 0.2403, 0.4728, 0.8625], ["N", 0.1773, 0.372, 0.828], ["Al", 0.5069, 0.3798, 0.8736], ["Al", 0.0358, 0.7741, 0.4865], ["Al", 0.5401, 0.9191, 0.8755], ["Al", 0.8416, 0.4815, 0.7561], ["Al", 0.043, 0.3105, 0.7423], ["Al", 0.0512, 0.5634, 0.639], ["Al", 0.4528, 0.3158, 0.5715], ["Al", 0.2207, 0.9028, 0.5624], ["Al", 0.6096, 0.0233, 0.5103], ["N", 0.2112, 0.2167, 0.9007], ["Si", 0.8766, 0.3611, 0.6807], ["N", 0.9172, 0.0168, 0.7583], ["Al", 0.7058, 0.9853, 0.6454], ["Al", 0.1815, 0.2199, 0.8485], ["Al", 0.375, 0.8789, 0.5074], ["Al", 0.7388, 0.7624, 0.8619], ["N", 0.9793, 0.5163, 0.5328], ["Al", 0.1529, 0.8398, 0.7889], ["N", 0.5424, 0.2831, 0.613], ["N", 0.5016, 0.6163, 0.9452], ["N", 0.0836, 0.1153, 0.8226], ["Al", 0.8783, 0.3714, 0.8206], ["N", 0.3465, 0.4133, 0.556], ["Al", 0.9793, 0.1694, 0.5642], ["Al", 0.0657, 0.2927, 0.485], ["N", 0.8309, 0.9066, 0.6184], ["N", 0.4246, 0.0951, 0.6301], ["N", 0.3618, 0.7379, 0.4833], ["Al", 0.0904, 0.6674, 0.7238], ["N", 0.6873, 0.1051, 0.7444], ["Al", 0.7328, 0.7737, 0.5187], ["N", 0.5716, 0.477, 0.7493], ["N", 0.9489, 0.0337, 0.54], ["Al", 0.7246, 0.199, 0.6953], ["N", 0.8936, 0.8492, 0.9687], ["Al", 0.8272, 0.7538, 0.6135], ["Al", 0.9245, 0.1011, 0.8062], ["Al", 0.3455, 0.282, 0.9128], ["N", 0.8859, 0.3482, 0.9551], ["Al", 0.4658, 0.2404, 0.6579], ["N", 0.0169, 0.6141, 0.9218], ["Al", 0.3852, 0.4962, 0.9397], ["Si", 0.203, 0.8784, 0.9288], ["N", 0.4741, 0.9858, 0.834], ["Al", 0.1022, 0.0208, 0.5039], ["Al", 0.7144, 0.4792, 0.8545], ["Al", 0.588, 0.8627, 0.7166], ["N", 0.7622, 0.7079, 0.5656], ["N", 0.2556, 0.5631, 0.9568], ["N", 0.4737, 0.2247, 0.8794], ["N", 0.2081, 0.9867, 0.6065], ["N", 0.2768, 0.9919, 0.952], ["Al", 0.1653, 0.1005, 0.9291], ["N", 0.9595, 0.39, 0.4598], ["N", 0.3436, 0.3481, 0.6672], ["Al", 0.6428, 0.5658, 0.9202], ["N", 0.8289, 0.2257, 0.8097], ["Si", 0.7947, 0.0071, 0.7298], ["Al", 0.3274, 0.9505, 0.7301], ["N", 0.3046, 0.1792, 0.8134], ["N", 0.1028, 0.9692, 0.9061], ["Al", 0.7357, 0.3815, 0.5524], ["Al", 0.806, 0.9919, 0.5716], ["N", 0.5666, 0.6783, 0.7925], ["N", 0.0493, 0.9908, 0.6787], ["N", 0.3698, 0.2323, 0.4965], ["N", 0.1529, 0.5978, 0.8461], ["Al", 0.2468, 0.2909, 0.5376], ["N", 0.4744, 0.9759, 0.4842], ["N", 0.5776, 0.3434, 0.5362], ["Al", 0.6407, 0.6218, 0.5786], ["Al", 0.328, 0.4753, 0.5075], ["N", 0.2003, 0.1792, 0.654], ["Al", 0.6456, 0.3884, 0.6298], ["N", 0.8043, 0.0602, 0.6816], ["Al", 0.4082, 0.4971, 0.6642], ["N", 0.1994, 0.3939, 0.487], ["N", 0.2949, 0.2245, 0.5846], ["N", 0.5943, 0.7042, 0.7039], ["N", 0.7156, 0.4837, 0.5944], ["Al", 0.8335, 0.5465, 0.6268], ["Al", 0.2298, 0.3198, 0.6272], ["N", 0.5733, 0.4937, 0.6641], ["N", 0.3705, 0.5968, 0.7093], ["Al", 0.0081, 0.9482, 0.9499], ["N", 0.6248, 0.7193, 0.4815], ["N", 0.7877, 0.5842, 0.9422], ["Al", 0.5327, 0.2311, 0.5039], ["N", 0.3853, 0.1024, 0.7123], ["N", 0.6899, 0.9029, 0.8787], ["N", 0.2946, 0.7973, 0.8038], ["Al", 0.5557, 0.129, 0.5957], ["Al", 0.6272, 0.4045, 0.7086], ["Al", 0.9126, 0.6555, 0.5513], ["Al", 0.4335, 0.8693, 0.7983], ["N", 0.2521, 0.7615, 0.9042], ["N", 0.352, 0.8061, 0.559], ["N", 0.7684, 0.298, 0.6518], ["N", 0.6409, 0.4079, 0.9031], ["N", 0.1318, 0.661, 0.6732], ["Al", 0.5221, 0.6231, 0.7423], ["N", 0.7575, 0.6652, 0.6534], ["N", 0.1272, 0.8085, 0.5291], ["Al", 0.0424, 0.9516, 0.7321], ["Al", 0.8783, 0.4619, 0.4963], ["N", 0.5183, 0.6168, 0.5415], ["Al", 0.5843, 0.1773, 0.9136], ["N", 0.3067, 0.8729, 0.6789], ["Al", 0.8911, 0.9278, 0.5053], ["Si", 0.6091, 0.6429, 0.6577], ["N", 0.0098, 0.9294, 0.4692], ["N", 0.1643, 0.5585, 0.7552], ["N", 0.5405, 0.2479, 0.7868], ["N", 0.1867, 0.9729, 0.7565], ["N", 0.1312, 0.4398, 0.6073], ["Al", 0.7725, 0.0317, 0.8773], ["N", 0.5735, 0.2545, 0.6971], ["N", 0.3629, 0.4277, 0.7726], ["Al", 0.2704, 0.3134, 0.7882], ["Al", 0.526, 0.1522, 0.736], ["Al", 0.436, 0.9849, 0.6675], ["Al", 0.447, 0.1423, 0.8308], ["N", 0.4663, 0.8991, 0.7479], ["N", 0.0915, 0.6317, 0.4596], ["Al", 0.2844, 0.6965, 0.6695], ["Al", 0.5813, 0.483, 0.5128], ["N", 0.8664, 0.2965, 0.5676], ["Si", 0.5323, 0.6149, 0.8361], ["N", 0.0532, 0.1007, 0.9693], ["Al", 0.1784, 0.9337, 0.6553], ["N", 0.1149, 0.8121, 0.9629], ["N", 0.8613, 0.4102, 0.8747], ["Al", 0.9207, 0.0029, 0.6477], ["Al", 0.1576, 0.6646, 0.9393], ["N", 0.9576, 0.1366, 0.6188], ["N", 0.3807, 0.3467, 0.9649], ["Al", 0.2529, 0.7198, 0.5272], ["Al", 0.7817, 0.3109, 0.909], ["N", 0.0833, 0.269, 0.54], ["Al", 0.7548, 0.7126, 0.7047], ["N", 0.0651, 0.8346, 0.8354]]}, "definitions": "The barrier for holes is the channel's valence edge less the insulator's, and that for electrons is the insulator's conduction edge less the channel's. By our own rule, the glass's valence edge passes over one filled level for every 20 anions, which in oxides usually puts it 0.2 to 0.7 eV under the highest, and with nitrogen can put it further. Its conduction edge passes over up to as many empty levels that are spread over fewer than ten atoms.", "run_times": ["r²SCAN and HSE06 on the channel's crystal in our DFT code (8 atoms): 322 s on 16 vCPUs (Intel Xeon).", "melt, quench and vibrations of the glass with PET-MAD, 6 runs (132 atoms): 1,127 to 1,235 s each on 4 vCPUs (Intel Xeon).", "r²SCAN relaxation of the glass in our DFT code, 6 runs (132 atoms): 92 to 486 s each on 16 vCPUs (AMD EPYC, Intel Xeon).", "levels of the glass in our DFT code, once with HSE06 and twice with dielectric-dependent PBE0, 6 runs (132 atoms): 131 to 229 s each on 16 vCPUs (AMD EPYC, Intel Xeon).", "melt and quench of the insulator on the channel with PET-MAD, 10 runs (289 atoms): 1,170 to 1,772 s each on 16 vCPUs (AMD EPYC, Intel Xeon).", "r²SCAN relaxation of the stack in our DFT code, 10 runs (289 atoms): 226 to 484 s each on 16 vCPUs (Intel Xeon)."]}